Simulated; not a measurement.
{"formula": "Rb2Y2TeSe3", "space_group": "P3m1", "property": "band gap", "method": {"name": "HSE06, without phonons or spin–orbit coupling, but for the values that name the coupling", "program": "dft", "known_error": "In our tests on 150 semiconductors to which it gave 1 to 4 eV, HSE06 missed the measured gap by 0.3 eV on average, and was up to about 1 eV too narrow in ionic ones."}, "notes": ["The change that spin–orbit coupling makes to the gap is from HSE06 made self-consistent with it.", "In our tests on 16 gaps under 4 eV, HSE06 with the coupling was 0.2 eV narrower than measured on average, and it can be 1 eV narrower in an ionic crystal."], "structure": {"cell": {"a": 4.261, "c": 16.127}, "sites": [["Rb", "1a", 0, 0, 0], ["Rb", "1b", "1/3", "2/3", 0.4853], ["Y", "1c", "2/3", "1/3", 0.2426], ["Y", "1c", "2/3", "1/3", 0.7581], ["Te", "1a", 0, 0, 0.6454], ["Se", "1a", 0, 0, 0.3379], ["Se", "1b", "1/3", "2/3", 0.1472], ["Se", "1b", "1/3", "2/3", 0.8523]], "relaxed_in": "r²SCAN+rVV10", "starting_structure": "a calculated one from the Open Quantum Materials Database"}, "values": {"band_gap_eV": 1.99, "gap_type": "indirect", "valence_top_at": "Γ", "conduction_bottom_at": "M", "least_direct_gap_eV": 2.91, "least_direct_gap_at": "M", "band_gap_with_spin_orbit_eV": 1.72, "least_direct_gap_with_spin_orbit_eV": 2.66}, "ground_state": {"method": "r²SCAN+rVV10", "program": "dft", "energy_above_hull_meV_per_atom": 13, "band_gap_eV": 1.58, "band_gap_with_spin_orbit_eV": 1.33, "magnetic_order": "none"}, "run_times": {"this_property": ["HSE06 single point with band energies (8 atoms, 54 k-points, bands at 2 k-points): 49 s on 16 vCPUs (Intel Xeon).", "HSE06 single point (8 atoms, 16 k-points): 10 s on 16 vCPUs (Intel Xeon).", "HSE06+SOC single point (8 atoms, 16 k-points): 66 s on 16 vCPUs (AMD EPYC).", "Together these used 33 vCPU-minutes."]}}